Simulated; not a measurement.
{"formula": "Dy3AlC", "space_group": "Pm-3m", "property": "Raman spectrum", "method": {"name": "harmonic modes at Γ, from force constants by perturbation theory in r²SCAN", "program": "Our DFT code, with our own scripts for the modes and their symmetries", "known_error": "In our tests on 8 metals, half of 23 measured Raman lines were met within 2.1%, but three were 13 to 15% off."}, "notes": ["The k-points can move a metal's low modes far: in our tests a denser mesh raised one by half in one metal, and made a large imaginary one real in another.", "Our tests of these vibrations against measurement had no crystal with a partly filled 4f shell in the core.", "The remaining notes are on the crystal's structure and ground state.", "Dy is calculated as trivalent, with its 4f electrons held in the core, so their moment and levels are left out. Its PAW file is pslibrary's, regenerated with an added f projector that was set by agreement with VASP."], "caution": "The crystal's structure or ground state is in some doubt; see the notes after the results.", "values": {"lines_allowed_by_symmetry": 0, "strongest_line_cm-1": null, "strongest_line_percent_of_area": null, "strongest_line_efficiency_1e-9_per_cm_per_sr": 0, "total_efficiency_1e-9_per_cm_per_sr": 0, "lines": [], "optical_modes_by_where_symmetry_allows_them": {"infrared": "3T1u", "neither Raman nor infrared": "T2u"}}, "structure": {"cell": {"a": 4.871}, "sites": [["Dy", "3c", 0, 0.5, 0.5], ["Al", "1a", 0, 0, 0], ["C", "1b", 0.5, 0.5, 0.5]], "relaxed_in": "r²SCAN", "starting_structure": "a calculated one from the Materials Project"}, "ground_state": {"method": "r²SCAN", "program": "our DFT code", "energy_above_hull_meV_per_atom": 0, "magnetic_order_without_4f_moments": "none"}, "notes_on_the_results": {"notes": ["There is no first-order Raman line. Weaker scattering by pairs of phonons isn't calculated.", "A separate calculation of its harmonic spectrum, by frozen waves, found no imaginary mode at its own wavevectors.", "The remaining notes are on the crystal's structure and ground state.", "The ground state's bands, in r²SCAN, touch or overlap only slightly, and that functional can close a real gap."]}, "run_times": {"this_property": ["Our DFT code, r²SCAN DFPT Γ-point phonons with their ground state (5 atoms, 686 k-points): 49 s on 16 vCPUs (AMD EPYC)."]}}